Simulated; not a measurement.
{"formula": "HgZn2Te3", "space_group": "Cc", "property": "surface energy and band edges", "of": {"face": "(0 1 0)", "termination": "HgZnTe2, with Te at 2.03 Å beneath it as cut"}, "method": {"name": "r²SCAN+rVV10 on a slab, with HSE06 for the band edges that are marked so", "program": "dft", "known_error": "In our tests on ten faces, ionisation energies were on average 0.4 eV off in HSE06 and 0.8 in r²SCAN, and up to 1.1 and 1.7 too low (MgO), and seven faces' affinities 0.3 and 0.4 eV off on average, and up to 0.9 and 1.2; the surface energy is untested."}, "notes": ["The cut breaks 3.7 Hg–Te (2.82 Å) and 3.7 Zn–Te (2.64 Å) bonds per nm², for the two new faces together.", "The slab is bare and stoichiometric. A learned potential (PET-OMat) chose its cut and starting positions, from which r²SCAN+rVV10 relaxed it, with its middle held. A reconstruction may have been missed.", "The remaining notes are on the crystal's structure and ground state.", "Without spin–orbit coupling, a narrow gap in r²SCAN+rVV10 of a compound of Sb, Te, Hg or Tl can be too wide as well as too narrow.", "With spin–orbit coupling a gap in r²SCAN+rVV10 is usually too narrow, so it needn't be nearer the real one than the gap without."], "structure": {"cell": {"a": 7.609, "b": 13.22, "c": 7.603, "beta": 109.23}, "sites": [["Hg", "4a", 0, 0.0868, 0], ["Zn", "4a", 0.0021, 0.2538, 0.5027], ["Zn", "4a", 0.0018, 0.417, 0.0013], ["Te", "4a", 0.1088, 0.418, 0.3689], ["Te", "4a", 0.1344, 0.2604, 0.871], ["Te", "4a", 0.1372, 0.0925, 0.3911]], "relaxed_in": "r²SCAN+rVV10", "starting_structure": "a calculated one from the Alexandria database", "slab": {"atoms": 36, "thickness_A": 19.8, "surface_cell": {"a": 7.6, "b": 7.61, "gamma": 109.2}}}, "values": {"surface_energy_J_per_m2": 0.35, "ionisation_energy_eV": 5.28, "electron_affinity_eV": 4.32, "ionisation_energy_hse06_eV": 5.53, "electron_affinity_hse06_eV": 4.09, "gap_at_face_eV": 0.97, "tensile_surface_stress_averaged_over_directions_N_per_m": 0.2, "outer_atoms_move_out_from_slab_middle_A": {"Te": 0.21, "Hg": -0.55, "Zn": -0.6}}, "ground_state": {"method": "r²SCAN+rVV10", "program": "dft", "energy_above_hull_meV_per_atom": 4, "magnetic_order": "none"}, "notes_on_the_results": {"notes": ["The values leave out spin–orbit coupling, which takes the crystal's gap from 0.97 to 0.71 eV, and can move both band edges."]}, "run_times": {"this_property": ["The learned potential PET-OMat, first guess at the structure, which DFT may not use (12 atoms): 6 s on 4 vCPUs (AMD EPYC).", "The learned potential PET-OMat, screening and relaxations of candidate slabs, 3 runs (at most 128 atoms): from 53 s (1 face) to 5.4 min (14 faces) on 16 vCPUs, summing to 7.6 min.", "r²SCAN+rVV10 relaxation in a fixed cell, 7 runs (cell with vacuum): from 32 s (24 atoms, 9 k-points, 6 steps) to 4.8 min (96 atoms, 4 k-points, 6 steps) on 16 vCPUs (AMD EPYC), summing to 13 min.", "r²SCAN+rVV10 single point, 18 runs: from 16 s (12 atoms, 96 k-points) to 3.6 min (36 atoms, 64 k-points, cell with vacuum) on 16 vCPUs (AMD EPYC), summing to 25 min.", "r²SCAN+rVV10 single point with band energies, 3 runs (cell with vacuum): from 79 s (36 atoms, 16 k-points, bands at 20 k-points) to 8.1 min (96 atoms, 9 k-points, bands at 12 k-points) on 16 vCPUs (AMD EPYC), summing to 13 min.", "r²SCAN+rVV10 single point with band energies, 2 runs (12 atoms, bands at 1 k-point): 18 s (36 k-points) and 24 s (4×4×4 k-mesh) on 4 vCPUs (AMD EPYC).", "HSE06 single point (12 atoms, 36 k-points): 22 s on 16 vCPUs (AMD EPYC).", "HSE06 single point, 2 runs (24 atoms, 9 k-points, cell with vacuum): 11 to 14 min each on 16 vCPUs (AMD EPYC).", "HSE06 single point (60 atoms, 4 k-points, cell with vacuum): 2.9 h on 32 vCPUs (Intel Xeon).", "Together these used 114 vCPU-hours.", "These runs were for 4 cuts of its faces together."]}}